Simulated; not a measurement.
{"formula": "Ca2ZnBi2", "space_group": "Ibam", "property": "band gap", "method": {"name": "HSE06, without phonons or spin–orbit coupling, but for the values that name the coupling", "program": "dft", "known_error": "In our tests HSE06 closed several narrow gaps, of up to 0.3 eV, and an optical one of 0.75 eV. A zero can also be false where the real crystal has a lower symmetry."}, "values": {"band_gap_eV": 0.0, "band_gap_with_spin_orbit_eV": 0.0}, "structure": {"cell": {"a": 6.747, "b": 13.212, "c": 6.609}, "sites": [["Ca", "8j", 0.2071, 0.3681, 0], ["Zn", "4a", 0, 0, 0.25], ["Bi", "8j", 0.2276, 0.1245, 0]], "relaxed_in": "r²SCAN+rVV10", "starting_structure": "a guess, made by putting other elements into another crystal's structure, and relaxing or resizing it with learned potentials"}, "ground_state": {"method": "r²SCAN+rVV10", "program": "dft", "energy_above_hull_meV_per_atom": 21, "band_gap_eV": 0.0, "band_gap_with_spin_orbit_eV": 0.0, "magnetic_order": "none"}, "notes_on_the_results": {"notes": ["The valence and conduction bands overlap, by at least 0.20 eV.", "When HSE06 is made self-consistent with spin–orbit coupling, any gap is still under 0.05 eV.", "The remaining notes are on the crystal's structure and ground state.", "Another structure of this formula, one from OQMD in space group Cmc2_1, lies 13 meV per atom below the crystal.", "Spin–orbit coupling takes the ground state's density of states at the Fermi level from 0.07 to 0.10 per eV per atom."]}, "run_times": {"this_property": ["HSE06 single point (10 atoms, 48 k-points): 13 s on 16 vCPUs (AMD EPYC).", "HSE06+SOC single point (10 atoms, 48 k-points): 1.9 min on 16 vCPUs (AMD EPYC).", "Together these used 33 vCPU-minutes."]}}